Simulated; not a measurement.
{"formula": "Zn3BeTe4", "space_group": "I-42m", "property": "point defect", "of": {"defect": "Fe on Zn's site", "site": ["Zn", "2a", 0, 0, 0]}, "method": {"name": "HSE06 supercell at one k-point, with the atoms held where r²SCAN+rVV10 left them after a search in PBEsol, and corrected for its size", "program": "VASP 6.6.1, with our DFT code for the band gap and the permittivities, and pydefect 0.10.1 for the correction", "known_error": "Twelve levels of V to Ni in five semiconductors, none an oxide or halide, lay 0.2 eV too near the valence band on average and up to 0.75."}, "notes": ["Charges from +2 to −4 were calculated, in a supercell of 48 atoms whose images lie 11.2 Å apart. There, at one mean-value k-point, away from Γ, VASP relaxed 36 defect structures with PBEsol, and then, with r²SCAN+rVV10, the best at each charge that the defect held. A relaxation stops, often at its first step in the second functional, once it is predicted to gain under 4 meV more in the first or 8 meV in the second, and that gain is counted. One that runs out of steps may have up to 50 meV left. The size correction (after Kumagai and Oba) uses a static permittivity of 9.8 to 9.9 by axis. Of two sites it is on the one that is lowest at a charge of 0, by 0.06 eV in PBEsol. Its other charges were started only there, and on another site its levels may differ.", "Where Fe has a partly filled d or f shell, its levels are less sure, since its structures and spins come from semilocal functionals, and a hybrid too can misplace such a shell.", "An electron that might trap itself beside it wasn't sought. Only the nearest neighbours are listed, so longer bonds may be left out.", "The remaining notes are on the crystal's structure and ground state.", "The gap in r²SCAN+rVV10 is typically 20 to 30% too narrow, by our tests.", "With spin–orbit coupling a gap in r²SCAN+rVV10 is usually too narrow, so it needn't be nearer the real one than the gap without."], "caution": "Some of these results are doubtful; see the notes after them.", "values": {"host_band_gap_eV": 2.78, "stable_charges": [0, -1], "transition_levels": [{"charges": "0/-1", "above_valence_band_eV": 1.83, "below_conduction_band_eV": 0.96}]}, "structure": {"cell": {"a": 5.972, "c": 11.918}, "sites": [["Zn", "2a", 0, 0, 0], ["Zn", "4d", 0, 0.5, 0.25], ["Be", "2b", 0, 0, 0.5], ["Te", "8i", 0.2368, 0.2368, 0.3802]], "relaxed_in": "r²SCAN+rVV10", "starting_structure": "a calculated one from the Alexandria database"}, "ground_state": {"method": "r²SCAN+rVV10", "program": "our DFT code", "energy_above_hull_meV_per_atom": 6, "magnetic_order": "none"}, "notes_on_the_results": {"notes": ["VASP then ran HSE06 on five of the defect's structures and on the perfect cell, with the atoms held. Those are the states that were stable in r²SCAN or might become so, with any other spin that lay lowest in PBEsol but that neither of the two could hold, and the hybrid hasn't tested any other charge. The valence-band top is the perfect cell's highest level, moved by r²SCAN's step from its k-point to the true top, and the gap of 2.8 eV is HSE06's by our DFT code. These values leave out spin–orbit coupling, which narrows the ground state's gap by 0.27 eV.", "As the Fermi level rises through the gap, the defect's charge goes from 0 to −1. (0/−1) lies 1.83 eV above the valence-band top and 0.96 eV below the conduction-band bottom. No positive state was found to be stable in the gap (though the crossing (+1/0) lies only 0.24 eV inside the valence band).", "Counting from the valence-band top, the study from r²SCAN+rVV10's energies, in the same gap, has (+1/0) at 0.26 eV; (0/−1) at 1.56 eV.", "At a charge of 0, with four unpaired electrons and 96% of the atoms' spin on one Fe, it has 4 Te at 2.65 Å, where Zn had 4 Te at 2.64 Å. At a charge of −1, with three unpaired electrons and 98% of the atoms' spin on one Fe, it has 4 Te at 2.62 Å, where Zn had 4 Te at 2.64 Å.", "In HSE06 some of the charge is in a band at a charge of +2 and −4, so those are left out.", "HSE06 often makes so wide a gap too narrow, by a few tenths of an eV or, in the widest, by over 2 eV, so levels may lie further from one edge or both than is given, and one just inside the true gap may be missed."]}, "run_times": {"this_property": ["Our DFT code, r²SCAN single point, 2 runs (8 atoms): 8 s (200 k-points) and 13 s (75 k-points) on 4 vCPUs.", "Our DFT code, r²SCAN single point with band energies, 2 runs (8 atoms, 75 k-points): 8 s (bands at 25 k-points) and 21 s (bands at 49 k-points) on 4 vCPUs.", "Our DFT code, HSE06 single point with band energies (8 atoms, 75 k-points, bands at 4 k-points): 79 s on 16 vCPUs (AMD EPYC).", "Our DFT code, r²SCAN single point with band energies (8 atoms, 5×5×5 k-mesh, bands at 4 k-points): 10 s on 4 vCPUs (AMD EPYC).", "Our DFT code, r²SCAN DFPT Γ-point phonons, permittivity and Born charges with their ground state (8 atoms, 75 k-points, 7×7×7 k-mesh for the density and further k-points of its own for the field's response): 51 s on 16 vCPUs (AMD EPYC).", "pydefect, finite-size charge corrections, 43 runs: 2 to 3 s each on 4 vCPUs, summing to 93 s.", "Its runs, timed or not, include those on the perfect crystal, and the semilocal search for the defect's structures."]}}